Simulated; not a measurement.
{"formula": "NiS2", "space_group": "R-3m", "property": "relaxed structure and formation energy", "method": {"name": "r²SCAN+rVV10", "program": "dft", "known_error": "On layered crystals in our tests, it missed measured formation enthalpies by 0.08 eV per atom and volumes by 1.9% on average. Its competing phases and elements may have used any of our builds. Put on one zero, their energies agreed within 0.13 meV per atom in nine of ten, but about one magnetic run in fifty ended in another state."}, "notes": ["A learned potential took the relaxation's first steps, and DFT finished it. No distortion of lower symmetry was looked for, except any that an order of spins or orbitals brings, so the crystal may be unstable against one.", "The hull is built from a list of measured and predicted phases of these elements, in the same method. Most of those were relaxed by a learned potential and then loosely by DFT, which in a few left the potential's cell as it was.", "In our tests the cohesive energies of 22 transition metals missed by 0.4 eV per atom on average, and a compound carries its elements' errors in proportion.", "The formation energy is relative to ferromagnetic fcc Ni and orthorhombic S₈."], "caution": "Some of these results are doubtful; see the notes after them.", "values": {"formation_energy_eV_per_atom": -0.316, "energy_above_hull_meV_per_atom": 143, "cohesive_energy_eV_per_atom": 4.0, "band_gap_eV": 0.12, "gap_is_direct": false, "least_direct_gap_eV": 0.62, "density_g_per_cm3": 3.66, "volume_Å3_per_atom": 18.57, "magnetic_order": "none", "dimensions_of_bonding": 2, "is_polar": false, "nearest_neighbours_Å": {"Ni–S": 2.24}, "neighbours": {"Ni": "6 S at 2.24 Å [NiS₆ octahedron, angles 85 to 95°]", "S": "3 Ni at 2.24 Å"}, "shortest_distances_of_other_pairs_Å": {"Ni–Ni": 3.3}, "lowest_mixture_of_other_formulas": [{"formula": "Ni3S8", "space_group": "R-3", "share_of_atoms": 0.611, "formation_energy_eV_per_atom": -0.329, "structure_is_from": "Alexandria"}, {"formula": "Ni3S4", "space_group": "Fd-3m", "share_of_atoms": 0.389, "formation_energy_eV_per_atom": -0.506, "structure_is_from": "the Materials Project"}], "energy_above_that_mixture_meV_per_atom": 81}, "measured": ["Measured on NiS2 (cubic pyrite, Pa-3): band gap 0.3 eV (300 K, optical studies).", "Measured on NiS2 (cubic pyrite, Pa-3): band gap 0.5 eV (optical spectroscopy).", "Measured on NiS2 (vaesite, Pa-3): density 4.435 g/cm³ (298 K, X-ray cell volume).", "Measured on NiS2 (Pa-3): density 4455 kg/m³.", "Measured on NiS2 (pyrite type, Pa-3): density 4.437 g/cm³ (X-ray density).", "Measured on NiS2 (Pa-3): formation enthalpy -131.4 kJ/mol (298 K).", "Measured on NiS2 (Pa-3): formation enthalpy -130 kJ/mol.", "Measured on NiS2 (Pa-3): volume 15.33 Å³/atom (diffraction).", "Measured on NiS2 (Pa-3): volume 15.32 Å³/atom (295 K, diffraction).", "Measured on NiS2 (Pa-3): volume 15.24 Å³/atom (135 K, diffraction)."], "structure": {"cell": {"a": 3.303, "c": 17.691}, "sites": [["Ni", "3a", 0, 0, 0], ["S", "6c", 0, 0, 0.4002]], "relaxed_in": "r²SCAN+rVV10", "before_relaxation": {"source": "a calculated one from the Materials Project", "space_group": "R-3m", "cell": {"a": 3.313, "c": 18.437}, "sites": [["Ni", "3a", 0, 0, 0], ["S", "6c", 0, 0, 0.3973]]}}, "notes_on_the_results": {"notes": ["With a gap as narrow as this crystal's, r²SCAN+rVV10 can put the wrong valley lowest, as it does in Ge.", "Through its 6 S, Ni shares edges with 6 Ni.", "The strongest bonds, judged by their lengths, form layers, and the shortest contact between those is S–S at 3.53 Å.", "The crystal lies 143 meV per atom above another structure of this formula, a measured one (COD 9008392) in space group Pa-3. That structure has a formation energy of −0.460 eV per atom and 15.2 Å³ per atom, and is listed with 12 atoms in its primitive cell. On its own mesh of k-points, that structure's gap is 0.6 eV in r²SCAN+rVV10 (a full calculation may find another magnetic order, and a gap that differs by about 1 eV).", "No lower state came from starting with parallel spins.", "The band gap is indirect, from a point near k = (0.11, 0.08, 0) to a point near k = (0, 0.25, 1). The least direct gap lies at a point near k = (0, 0.19, 0.33). Here k is in the reciprocal axes of the conventional cell.", "In r²SCAN+rVV10, a gap as narrow as this crystal's is often half the real one, or less."]}, "run_times": {"relaxation_and_ground_state": ["The learned potential PET-OMat, first guess at the structure, which DFT may not use (3 atoms): 10 s on 4 vCPUs (AMD EPYC).", "r²SCAN+rVV10 single point, 5 runs (3 atoms): from 4 s (256 k-points, light settings) to 7 s (196 k-points, spin-polarised) on 4 vCPUs (AMD EPYC), summing to 26 s.", "r²SCAN+rVV10 relaxation, 3 runs (3 atoms): from 5 s (432 k-points, 2 steps) to 10 s (864 k-points, 5 steps) on 4 vCPUs (AMD EPYC), summing to 23 s.", "r²SCAN+rVV10 single point with band energies, 3 runs (3 atoms, 400 k-points): from 4 s (bands at 47 k-points) to 6 s (bands at 215 k-points) on 4 vCPUs (AMD EPYC), summing to 15 s.", "Together these used 4.9 vCPU-minutes."]}}